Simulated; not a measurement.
{"formula": "Ba2Ti2O5", "space_group": "P4/mmm", "property": "orbital make-up of the electronic states", "method": {"name": "r²SCAN+U (U = 1.4 eV on Ti), with Löwdin's projections of the states", "program": "our DFT code", "known_error": "In our tests on eleven compounds of Cr to Ni, VASP's U, which acts on other orbitals than our DFT code's, gave the d states 1 to 9 points more of the valence edge, in one made the lowest empty state another band's, and moved the d states' centre up by up to 0.4 eV and the anion's p down by up to 0.6 in the five where those were compared, while another choice of orbitals often changes a share by 10 to 60% of itself."}, "notes": ["Our DFT code projects the states on free atoms' orbitals, made orthogonal by Löwdin's method, and our own script averages over energy, so counts and shares are approximate.", "A shell's centre is the mean energy of the middle 80% of its filled states, over all its element's atoms, and its marks are the means around their 10% and 90% points. Its count includes its share of the bonds, so a formally empty shell has one too.", "What a shell has below the lowest energy that is counted, as in the 2s bands of N, O and F, is left out, so its count can be short.", "Energies are from the Fermi level, and states are counted down to −12 eV, or −17 for Ba 5p. A shell may have gaps between its marks, so its centre is a mean and needn't be a level. Weight in a distant band can pull a mark far out, and the centre too.", "The U lowers the filled states of the shell that it acts on and raises the empty ones, so these figures depend on its size.", "Densities of states are of both spins, and are converged to about 5%, except beside narrow peaks and in dips. Those at the Fermi level are averaged over about 0.1 eV, so beside a steep edge they take in its tail.", "The rest of the states lies in shells that aren't named, such as most elements' outer s, or in no orbital, as between the atoms. Most metals' empty p shells aren't projected on, so their neighbours' counts and shares take in part of that weight.", "The empty d shell of Ba is projected on for the shares, and not for the counts.", "The d shell of Ba is wide enough to take in part of the neighbours' states, so its weight at the Fermi level can be too high.", "These states are calculated without spin–orbit coupling, which would split Ba 5p.", "The remaining notes are on the crystal's structure and ground state.", "r²SCAN+U can choose the wrong magnetic order, or give one to a crystal that really has none.", "A U can give moments to a compound with one d electron that really has none, as it does the metal SrVO₃, and VO₂, whose ions really pair."], "caution": "The crystal's structure or ground state is in some doubt; see the notes after the results.", "values": {"filled_shells": {"Ba 5p": {"electrons_per_atom": 5.9, "centre_eV": -13.2, "lower_mark_eV": -13.6, "upper_mark_eV": -11.7}, "Ti 3d": {"electrons_per_atom": 2.1, "centre_eV": -4.16, "lower_mark_eV": -6.4, "upper_mark_eV": -0.2}, "O 2p": {"electrons_per_atom": 5.0, "centre_eV": -4.93, "lower_mark_eV": -6.4, "upper_mark_eV": -3.5}}, "states_at_the_fermi_level_per_eV_per_atom": 0.13, "mean_states_per_eV_per_atom_in_ranges_from_the_fermi_level": {"−1.5 to 0 eV": 0.15, "−0.3 to 0 eV": 0.38, "0 to 0.3 eV": 0.14, "0 to 1.5 eV": 0.46}, "shares_at_the_fermi_level_percent": {"Ti 3d": 65, "Ba 5d": 11, "O 2p": 7, "the rest": 17}, "states_at_the_fermi_level_per_eV_per_atom_of_its_element": {"Ba 5d": 0.066, "Ti 3d": 0.39, "O 2p": 0.017}}, "structure": {"cell": {"a": 3.981, "c": 8.2}, "sites": [["Ba", "1a", 0, 0, 0], ["Ba", "1b", 0, 0, 0.5], ["Ti", "2h", 0.5, 0.5, 0.2396], ["O", "1c", 0.5, 0.5, 0], ["O", "4i", 0, 0.5, 0.2575]], "relaxed_in": "r²SCAN+U (U = 1.4 eV on Ti)", "starting_structure": "a calculated one from the Open Quantum Materials Database"}, "ground_state": {"method": "r²SCAN+U", "program": "our DFT code", "energy_above_hull_meV_per_atom": 60, "magnetic_order": "antiferromagnetic"}, "notes_on_the_results": {"notes": ["Within 1.5 eV of the Fermi level the density of states, per eV and atom and averaged over about 0.1 eV, is highest (0.78) at +0.80 eV. Unaveraged, it is under 0.002, as in a gap or a very light band, from about −2.72 to −1.47 eV.", "The remaining notes are on the crystal's structure and ground state.", "Another structure of this formula, one from the Materials Project in space group Imma, lies 12 meV per atom below the crystal.", "The lowest calculated mixture of competing phases rests on the fitted energy of Ti, with which that metal's compounds are usually off by 0.1 eV for each of its atoms, and seldom by over 0.3. Alloys and other metal-rich compounds of Ti are left out in r²SCAN+U, and one of them might lower the mixture.", "The electrons with a U may settle in several states, and this is the lowest that a search found in this cell.", "The crystal comes out as a metal with its U, which suits insulators: a U favours moments, and an order of charges or orbitals that would open a gap can be missed."]}, "run_times": {"this_property": ["Our DFT code, r²SCAN+U single point with density of states, 2 runs (18 atoms, 243 k-points, 1,156-point k-mesh for the density of states, spin-polarised): 24 to 32 s each on 16 vCPUs (AMD EPYC).", "Of these, the runs added for the analysis of the shells (methods run: r²SCAN+U) used 8.5 vCPU-minutes.", "Of these, the runs added for the analysis of the Fermi level (methods run: r²SCAN+U) used 6.4 vCPU-minutes.", "A calculation may also rest on runs that weren't added for it."]}}